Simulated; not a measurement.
{"formula": "VRu2Ir", "space_group": "Amm2", "property": "orbital make-up of the electronic states", "method": {"name": "r²SCAN, with Löwdin's projections of the states", "program": "our DFT code", "known_error": "In our tests on 61 crystals, our DFT code and VASP agreed within 0.05 eV on a centre and 1 point on a share nine times in ten, but another choice of orbitals often changes a share by 10 to 60% of itself, and typically moves a centre by 0.1 eV, or by 0.3 for an early metal's d and 0.7 for a metal's p."}, "notes": ["Our DFT code projects the states on free atoms' orbitals, made orthogonal by Löwdin's method, and our own script averages over energy, so counts and shares are approximate.", "A shell's centre is the mean energy of the middle 80% of its filled states, over all its element's atoms, and its marks are the means around their 10% and 90% points. Its count includes its share of the bonds, so a formally empty shell has one too.", "Energies are from the Fermi level, and states are counted down to −12 eV, or −17 for V 3d. A shell may have gaps between its marks, so its centre is a mean and needn't be a level. Weight in a distant band can pull a mark far out, and the centre too.", "Densities of states are of both spins, and are converged to about 5%, except beside narrow peaks and in dips. Those at the Fermi level are averaged over about 0.1 eV, so beside a steep edge they take in its tail.", "The rest of the states lies in shells that aren't named, such as most elements' outer s, or in no orbital, as between the atoms. Most metals' empty p shells aren't projected on, so their neighbours' counts and shares take in part of that weight.", "These states are calculated without spin–orbit coupling, which would split Ir 5d.", "The remaining notes are on the crystal's structure and ground state.", "r²SCAN can give a metal moments that are too large, or that the real one lacks, and can choose the wrong order."], "structure": {"cell": {"a": 4.266, "b": 5.415, "c": 9.396}, "sites": [["V", "2a", 0, 0, 0], ["V", "2b", 0.5, 0, 0.3349], ["Ru", "2a", 0, 0, 0.498], ["Ru", "2b", 0.5, 0, 0.8365], ["Ru", "4d", 0, 0.2474, 0.2538], ["Ir", "4e", 0.5, 0.2483, 0.0826]], "relaxed_in": "r²SCAN", "starting_structure": "a calculated one from the Open Quantum Materials Database"}, "values": {"filled_shells": {"V 3d": {"electrons_per_atom": 3.8, "centre_eV": -2.09, "lower_mark_eV": -5.1, "upper_mark_eV": -0.3}, "Ru 4d": {"electrons_per_atom": 7.2, "centre_eV": -2.9, "lower_mark_eV": -5.4, "upper_mark_eV": -0.7}, "Ir 5d": {"electrons_per_atom": 7.8, "centre_eV": -3.67, "lower_mark_eV": -5.7, "upper_mark_eV": -1.1}}, "states_at_the_fermi_level_per_eV_per_atom": 0.96, "mean_states_per_eV_per_atom_in_ranges_from_the_fermi_level": {"−1.5 to 0 eV": 1.16, "−0.3 to 0 eV": 1.2, "0 to 0.3 eV": 0.89, "0 to 1.5 eV": 0.74}, "shares_at_the_fermi_level_percent": {"Ru 4d": 48, "V 3d": 27, "Ir 5d": 14, "the rest": 11}, "states_at_the_fermi_level_per_eV_per_atom_of_its_element": {"V 3d": 1.02, "Ru 4d": 0.93, "Ir 5d": 0.56}}, "ground_state": {"method": "r²SCAN", "program": "our DFT code", "energy_above_hull_meV_per_atom": 28, "magnetic_order": "ferromagnetic"}, "notes_on_the_results": {"notes": ["Within 1.5 eV of the Fermi level the density of states, per eV and atom and averaged over about 0.1 eV, is highest (1.40) at the lower end of that range. Within 1.5 eV of the Fermi level it is lowest (0.50) at +0.75 eV.", "The remaining notes are on the crystal's structure and ground state.", "Another structure of this formula, one from OQMD in space group P1, lies 21 meV per atom below the crystal."]}, "run_times": {"this_property": ["Our DFT code, r²SCAN single point with density of states (8 atoms, 8×8×8 k-mesh, 3,136-point k-mesh for the density of states, spin-polarised): 2.8 min on 16 vCPUs (Intel Xeon)."]}}